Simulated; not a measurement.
{"title": "Diffusion of Pt through Zr, by vacancies", "series": ["Guests in Zr, on the host's site", "Pt in elemental metals, on the host's site"], "method": "Plane-wave PAW DFT in our DFT code, in a neutral periodic cell of the ideal crystal, of fixed size, at 0 K, with no zero-point energy or spin–orbit coupling. The learned potential PET-MAD-S 1.6 proposed starting structures, and gives none of the values. r²SCAN relaxed them with quicker settings: a 2×2×2 k-mesh, a smearing of 0.2 eV, coarser grids, larger cores for a host's late metals, and plane waves that fade out around 390 eV. r²SCAN's energies are single points at those structures, on a 5×5×4 mesh (interpolated from a coarser one) with that cutoff at 570 eV and a search for lower electronic and magnetic states, and are extrapolated from a smearing of 0.1 eV to none. PBEsol, RPBE and optB86b-vdW gave single points on the coarse mesh, with spin only where r²SCAN has moments and with those structures stretched to each one's own lattice, and take r²SCAN's correction for the mesh.", "search": "The potential found 7 forms and tried 40 paths between them. r²SCAN then made 8 relaxations, screened the saddles that could matter by single points, and made 5 climbing-image elastic bands, from bent starts. No saddle's vibrations were calculated. The search allows one vacancy, within 5.8 Å of the guest, and at most one host atom on a wrong site, so it leaves out clusters of vacancies. This is diffusion through the perfect lattice, while in a real film grain boundaries are often much faster.", "definitions": "The migration barrier is the highest saddle of the lowest path found on which the guest can travel without end, over the defect's lowest form. The pair has to travel as a whole, so the vacancy must also get round the guest, or leave it and come back. A binding energy is positive where the two attract. The activation energies are the highest saddle over the lone guest on its site, with and without the cost of making the vacancy, and hold at low temperature while few guests are paired. But where a vacancy costs less than the binding energy, most guests on these sites are paired in equilibrium, so the one with equilibrium vacancies counts from the pair, and equals the migration barrier. Clusters aren't allowed for. A guest that prefers another sort of site has to pay that difference too. A removed host atom joins the host. A relaxation volume is by how much the defect would swell the crystal at a fixed shape (which the bulk modulus also assumes), and directions are on the conventional cell's three axes.", "known_errors": "Against measurements, the main method's activation energies were 7% off on average (0.23 eV, and at worst 32% too low, for Pt in Pt) for self-diffusion in 9 metals, and 6% off on average (0.22 eV, and at worst 17% too high, for Al in Zr) for 14 solutes in Ni, W, Ti and Zr. Differences between guests in one host were off by 0.28 eV, which is 74% of their mean size, and 10 of the 11 over 0.3 eV had the right sign. That misses our mark for the differences. The barrier wasn't checked apart from the other terms. In tests, a final mesh 1.6 times as dense moved 9 barriers by 0.01 eV on average (0.4% of their size, and 0.03 eV at most), and 21 vacancies' formation energies by 0.03 eV on average (1.4% of their size, and 0.13 eV at most). Cells of twice the size moved 14 barriers by 0.09 eV on average (3.0% of their size, and 0.39 eV at most), and 12 vacancies' formation energies by 0.07 eV on average (2.3% of their size, and 0.29 eV at most). VASP in our DFT code's place moved 7 barriers by 0.01 eV on average (0.3% of their size, and 0.02 eV at most), and 4 vacancies' formation energies by 0.01 eV on average (0.3% of their size, and 0.02 eV at most). The search can miss a lower path or form. Of 53 routes that a test searched again, twice as hard and with other potentials, 4 ended with a saddle or a resting form over 0.1 eV lower, and 2 with one that much higher, by up to 23% of the barrier. Binding energies are less sure in proportion. The denser mesh moved 7 of them by 0.03 eV on average (9% of their size, and 0.06 eV at most), and the larger cells moved 10 by 0.04 eV (10%, and 0.14 eV at most).", "host": {"name": "Zr", "structure": "hexagonal close-packed", "space_group": "P6_3/mmc (194)", "r²SCAN lattice constants, Å": [3.245, 3.245, 5.155], "r²SCAN bulk modulus, GPa": 95, "supercell": "96 sites, at least 12.98 Å from their images"}, "values": {"migration barrier, eV": {"r²SCAN": 0.97, "PBEsol": 1.01, "RPBE": 0.81, "optB86b-vdW": 0.94}, "vacancy's formation energy, eV": {"r²SCAN": 2.29, "PBEsol": 2.18, "RPBE": 2.05, "optB86b-vdW": 2.17}, "activation energy with equilibrium vacancies, eV": {"r²SCAN": 3.05, "PBEsol": 3.0, "RPBE": 2.7, "optB86b-vdW": 2.94}, "binding energy of the lowest pair, eV": {"r²SCAN": 0.21, "PBEsol": 0.18, "RPBE": 0.16, "optB86b-vdW": 0.17}, "activation energy at a fixed concentration of vacancies, eV": {"r²SCAN": 0.76, "PBEsol": 0.83, "RPBE": 0.65, "optB86b-vdW": 0.77}, "r²SCAN binding energy of a pair 5.59 Å apart, partly with the quicker settings, eV": -0.07, "the path's highest hop that moves the guest": {"in which": "the guest moves 3.43 Å", "its top over the lowest pair, eV": {"r²SCAN": 0.97, "PBEsol": 1.02, "RPBE": 0.81, "optB86b-vdW": 0.96}}, "directions": "That barrier is for travel within the (0 0 1) plane or any equivalent. A vacancy that goes further than 5.8 Å from the guest wasn't tried, and might open more directions at that barrier.", "migration barrier in all three dimensions (an upper bound), eV": {"r²SCAN": 1.01, "PBEsol": 1.01, "RPBE": 0.83, "optB86b-vdW": 0.94}, "agreement": "r²SCAN, PBEsol, RPBE and optB86b-vdW put the migration barrier from 0.81 to 1.01 eV, a spread of 21% of r²SCAN's value."}, "rates": {"about": "Each is log₁₀ of a rate in s⁻¹, as ν exp(−E/kT) with that functional's energy. ν is 1.4 THz, the frequency in a sine-shaped well of the limiting hop's r²SCAN height, length and mass. That leaves out the entropy and the number of equivalent hops, which can add two or more decades, and an error of 0.1 eV is 0.75 decades at 400 °C.", "one pair's passages over the highest saddle": {"100 °C": {"r²SCAN": -0.9, "PBEsol": -1.4, "RPBE": 1.2, "optB86b-vdW": -0.6}, "400 °C": {"r²SCAN": 4.9, "PBEsol": 4.6, "RPBE": 6.1, "optB86b-vdW": 5.1}, "800 °C": {"r²SCAN": 7.6, "PBEsol": 7.4, "RPBE": 8.4, "optB86b-vdW": 7.7}}, "one guest atom's, with equilibrium vacancies": {"100 °C": {"r²SCAN": -29.0, "PBEsol": -28.4, "RPBE": -24.3, "optB86b-vdW": -27.5}, "400 °C": {"r²SCAN": -10.7, "PBEsol": -10.3, "RPBE": -8.1, "optB86b-vdW": -9.8}, "800 °C": {"r²SCAN": -2.2, "PBEsol": -1.9, "RPBE": -0.5, "optB86b-vdW": -1.6}}}, "the lowest form, in r²SCAN": {"form": "The guest is on a site of Zr, 0.02 Å from its centre. Empty site: Zr (3.2 Å from the guest).", "guest's nearest atoms' distances, Å": {"Zr": [2.91, 2.91, 3.0, 3.01, 3.05, 3.05, 3.15, 3.23, 3.23, 3.3, 3.31]}, "guest's moment, μB": 0.01, "relaxation volume, Å³": -24.5, "atoms around the guest (x y z from it, Å)": "Zr -1.35 -0.99 2.37; Zr 0.20 1.67 2.38; Zr 3.00 0.10 0.13; Zr 1.42 -2.65 0.12; Zr 0.01 1.80 -2.46; Zr -1.55 -0.90 -2.46; Zr 1.62 -0.93 -2.54; Zr -1.67 2.76 0.01; Zr -3.23 0.06 0.01; Zr -1.62 -2.88 -0.03; Zr 1.69 2.85 -0.03"}, "the highest saddle, in r²SCAN": {"on a hop in which": "the guest moves 3.43 Å", "guest's nearest atoms' distances, Å": {"Zr": [2.63, 2.7, 2.94, 2.95, 3.08, 3.11]}, "guest's moment, μB": 0.0, "relaxation volume, Å³": -17.1, "atoms around the guest (x y z from it, Å)": "Zr 0.01 2.58 -0.52; Zr 0.02 -1.43 2.29; Zr -1.60 1.40 2.03; Zr 1.63 1.40 2.03; Zr 0.01 -3.05 -0.38; Zr 0.01 -1.26 -2.85; Zr -1.62 1.53 -3.00; Zr 1.65 1.53 -3.00"}, "path": {"about": "Energies here are r²SCAN's with the quicker settings, over form A, which is the lowest with the final ones. These hops can be repeated without end, and each round advances the guest by 2.81 Å along [1 2 0] on average.", "forms": {"A": {"energy, eV": 0.0, "form": "The guest is on a site of Zr, 0.02 Å from its centre. Empty site: Zr (3.2 Å from the guest)."}, "B": {"energy, eV": 0.03, "form": "The guest is on a site of Zr, 0.13 Å from its centre. Empty site: Zr (3.3 Å from the guest)."}}, "hops": [{"from": "A", "to": "B", "in which": "an atom of Zr moves 2.64 Å", "top, eV": 0.24}, {"from": "B", "to": "B", "in which": "the guest moves 3.43 Å", "top, eV": 1.01}, {"from": "B", "to": "B", "in which": "an atom of Zr moves 2.65 Å", "top, eV": 0.27}, {"from": "B", "to": "A", "in which": "an atom of Zr moves 2.64 Å", "top, eV": 0.24}]}, "run_times": ["r²SCAN relaxation of the perfect supercell, in our DFT code (96 atoms): 91 s on 16 vCPUs (AMD EPYC).", "r²SCAN single points at the full cutoff, on the fine mesh with a search for lower electronic states, and on the coarse mesh, in our DFT code, 7 runs (95 to 96 atoms): 49 to 107 s each on one H100.", "single points in PBEsol, RPBE, optB86b-vdW, in our DFT code, 4 runs (95 to 96 atoms): 13 to 54 s each on one H100.", "relaxations of a reference crystal or molecule in each functional, in our DFT code, 4 runs (1 to 2 atoms): 13 to 30 s each on 8 vCPUs (AMD EPYC, Intel Xeon).", "a search for forms and paths with the learned potential PET-MAD-S 1.6, which only proposes structures (95 atoms): 382 s on 8 vCPUs (AMD EPYC).", "a stretch of the search for the lowest path, which is many r²SCAN relaxations and elastic bands, in our DFT code (95 atoms): 179 s on one H100.", "a search for single sites' forms with the learned potential PET-MAD-S 1.6, which only proposes structures, 2 runs (95 to 96 atoms): 61 to 129 s each on 4 vCPUs (AMD EPYC, Intel Xeon).", "r²SCAN relaxations of one site, in our DFT code, 2 runs (95 to 96 atoms): 86 to 195 s each on 8 vCPUs (AMD EPYC)."]}